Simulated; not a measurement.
{"formula": "K3FeOs2O9", "space_group": "P-3m1", "property": "plasma frequency and Fermi velocity", "method": {"name": "r²SCAN+U (U = 2.5 eV on Fe)", "program": "The DFT code and BoltzTraP2 26.3.1", "known_error": "In our tests on 28 metals, its plasma frequencies missed the measured ones by 13% in the median and were mostly too high, most of all in the magnets Fe and FeSn, at 1.7 and 2.6 times the measured."}, "notes": ["BoltzTraP2 interpolated the bands from 1103 irreducible k-points. The sums over the Fermi surface are at 300 K, without spin–orbit coupling. The plasma frequency is Drude's, unscreened. All electrons are taken to have one mean free path λ, which isn't calculated. Correlations that make electrons heavier are left out.", "These figures depend on the U, and this method can leave a real Mott insulator metallic.", "These are the figures of the magnetic order that is given, and can change much with that order.", "The remaining notes are on the crystal's structure and ground state.", "The magnetic orders were compared without spin–orbit coupling, which is strong on Os, and can change which is lowest.", "r²SCAN+U can choose the wrong magnetic order, or give one to a crystal that really has none."], "caution": "The crystal's structure or ground state is in some doubt; see the notes after the results.", "structure": {"cell": {"a": 5.511, "c": 6.769}, "sites": [["K", "1a", 0, 0, 0], ["K", "2d", "1/3", "2/3", 0.338], ["Fe", "1b", 0, 0, 0.5], ["Os", "2d", "1/3", "2/3", 0.8318], ["O", "3e", 0.5, 0, 0], ["O", "6i", 0.1717, 0.8283, 0.676]], "relaxed_in": "r²SCAN+U (U = 2.5 eV on Fe)", "starting_structure": "a calculated one from the Alexandria database"}, "values": {"plasma_frequency_eV": 2.47, "rms_fermi_velocity_1e5_m_per_s": 2.9, "resistivity_times_mean_free_path_1e-16_ohm_m2": 24.5, "lowest_plasma_frequency_eV": 0.66, "highest_plasma_frequency_eV": 2.99, "resistivity_times_mean_free_path_along_best_axis_1e-16_ohm_m2": 16.7, "resistivity_times_mean_free_path_along_worst_axis_1e-16_ohm_m2": 365}, "ground_state": {"method": "r²SCAN+U", "program": "dft", "energy_above_hull_meV_per_atom": 22, "magnetic_order": "antiferromagnetic"}, "notes_on_the_results": {"notes": ["The plasma frequency is 2.99 eV in the ab plane and 0.66 along c, with a root mean square of 2.47. On their own k-mesh, these sums have 0.33 states per eV and atom at the Fermi level.", "The resistivity times λ is 16.7 × 10⁻¹⁶ Ω m² in the ab plane and 365 along c, with a harmonic mean of 24.5.", "The remaining notes are on the crystal's structure and ground state.", "The crystal comes out as a metal with its U, which suits insulators: a U favours moments, and an order of charges or orbitals that would open a gap can be missed."]}, "run_times": {"this_property": ["r²SCAN+U single point with band energies, 11 runs (30 atoms, 243 k-points, spin-polarised): from 51 s (bands at 31 k-points) to 5.6 min (bands at 449 k-points) on 16 vCPUs (Intel Xeon), summing to 31 min.", "BoltzTraP2, band interpolation and Boltzmann transport, 5 runs (30 atoms, 12 bands): from 2 s (31 irreducible k-points) to 14 s (1,103 irreducible k-points) on 4 vCPUs, summing to 25 s.", "Together these used 8.2 vCPU-hours."]}}